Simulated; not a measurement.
{"material": "Au(001) on SrMoO₄(001) (scheelite structure)", "family": "metal films on oxides and halides", "design": {"metal": "Au(001)", "substrate": "SrMoO4(001)"}, "interface": "Au(001) on SrMoO₄(001) (scheelite structure)", "metal_structure": "fcc", "model": "A clean film on a clean face, at 0 K. It is strained to a common cell with at least six of its atoms to a layer, and never to a smaller one or a multiple of that, even where the two lattices match, so it usually meets the face at many different sites. The work of adhesion is the work to part them, or twice the metal's surface energy if that is less. The contact angle follows from it by the Young–Dupré equation.", "method": "r²SCAN+rVV10 with PAW at 450 eV, in the DFT code. The learned potential PET-MAD searched for the face's reconstruction and the film's placing, and DFT relaxed the lowest that it found, with the ceramic's lower half held and the film's outer layers rigid. There is no dipole correction. Each material's crystal and surface energy, and an insulator's band edges, were calculated once beforehand, and aren't among this design's timed runs.", "check_against_measurements": {"summary": "The work of adhesion was compared with published wetting, mostly read at second hand (Harding 1970, Ogino 1973, Li 1992, Gladkikh 2015, and others). Nearly all is of liquid drops, whose works were divided by 0.78, the median ratio of the liquids' measured tensions to the calculated surface energies. On 46 pairs, changes were 0.73 J/m² off, against 0.84 for predicting none, but changes of substrate alone were no better than predicting none, and Fe, Co and Ni on silica came out about 1 J/m² too low. So the least change is supported only for a change of metal. A single contact angle, fitted to all pairs, does better, at 0.60. Pairs that reacted in the laboratory were left out, though some are allowed here, such as Ti on MgO. The angle was not scored, and the height and the barrier are unchecked. Three pairs that were found later, on Y₂O₃ and BaTiO₃, were missed by 0.4 to 0.6 J/m², and leave those figures nearly as they are. Only 16 of the listed crystals were compared, so the rest are unchecked, as are films of Sb, Bi and compounds.", "properties": {"work of adhesion": {"bar": "missed, with an error in a change of 0.73 J/m² where at most 0.45 was allowed, and 73% of signs right where 80% were needed", "least_change_taken_as_resolved": "0.8 J/m²"}}, "failed": {"a work of adhesion's change between two substrates": "an error in a change of 0.68 J/m², against a bar of 0.45 and 0.60 for predicting no change"}}, "known_limit": "The work to part is the strained film's, while the metal's surface energy is the unstrained one. The contact angle, the cap on the work of adhesion and any interface energy therefore mix the two, and may be biased where the strain changes the film's area by over 5%, as it does in this cell. The size of that bias wasn't calculated.", "warnings": ["There is no Hubbard U, and no spin unless the metal is a magnet, so electrons that pass to the oxide's cations are poorly described."], "work_of_adhesion_J_per_m2": 0.53, "work_to_part_J_per_m2": 0.53, "work_to_part_before_sides_relax_J_per_m2": 0.56, "work_to_part_by_PET_MAD_J_per_m2": 0.21, "given_back_as_sides_relax_J_per_m2": {"film": 0.01, "ceramic": 0.02}, "contact_angle_degrees": 128, "metal_surface_energy_J_per_m2": 1.39, "ceramic_surface_energy_mean_of_both_faces_J_per_m2": 0.67, "first_layer_above_highest_ceramic_atom_angstrom": 2.39, "first_layer_to_nearest_ceramic_atom": {"Au–O": {"least_angstrom": 2.5, "mean_angstrom": 2.95, "film_atoms": 13, "film_atoms_near_the_least": 4, "near_means_within_angstrom": 0.35}, "Au–Sr": {"least_angstrom": 3.38, "mean_angstrom": 3.92, "film_atoms": 13, "film_atoms_near_the_least": 6, "near_means_within_angstrom": 0.35}, "Au–Mo": {"least_angstrom": 3.62, "mean_angstrom": 4.1, "film_atoms": 13, "film_atoms_near_the_least": 6, "near_means_within_angstrom": 0.35}}, "in_the_top_angstrom_of_a_cell_of_the_bare_face": "2 O, 1 Sr and 1 Mo", "area_angstrom2": 116.0, "film_principal_strains": [0.0302, 0.0302], "angle_as_laid_between_film_shortest_in_plane_bond_and_face_shortest_repeat_degrees": 33.7, "k_mesh": [3, 3, 1], "electron_barrier_with_HSE06_edges_eV": 1.54, "ceramic_HSE06_gap_on_its_mesh_eV": 5.23, "barrier_range_over_the_middle_atoms_eV": 0.18, "barrier_definition": "The bulk's HSE06 conduction edge, lined up on the electrostatic potential at the slab's middle atoms, less the slab's r²SCAN+rVV10 Fermi level. The range is the span of those atoms' line-ups. That span is between single sites of a thin, relaxed slab, and isn't the mean's error. In 173 test designs the innermost atoms alone moved the mean by at most about 0.25 eV.", "bulk_HSE06_and_r2SCAN_edges_seconds_on_16_CPUs": 236, "crystals": ["SrMoO₄ is indexed in I41/a, with a = 5.385 Å, c = 11.894 Å, as DFT relaxed it. It started from the Crystallography Open Database's entry 4001303, which PET-MAD relaxed first."], "structure_relaxed_by_PET_MAD": {"cell_angstrom": [[10.769, 0.0, 0.0], [0.0, 10.769, 0.0], [0.0, 0.0, 30.237]], "elements": ["O", "O", "O", "O", "O", "O", "O", "O", "Sr", "Sr", "Sr", "Sr", "Mo", "Mo", "Mo", "Mo", "O", "O", "O", "O", "O", "O", "O", "O", "O", "O", "O", "O", "O", "O", "O", "O", "Sr", "Sr", "Sr", "Sr", "Mo", "Mo", "Mo", "Mo", "O", "O", "O", "O", "O", "O", "O", "O", "O", "O", "O", "O", "O", "O", "O", "O", "Sr", "Sr", "Sr", "Sr", "Mo", "Mo", "Mo", "Mo", "O", "O", "O", "O", "O", "O", "O", "O", "O", "O", "O", "O", "O", "O", "O", "O", "Sr", "Sr", "Sr", "Sr", "Mo", "Mo", "Mo", "Mo", "O", "O", "O", "O", "O", "O", "O", "O", "Au", "Au", "Au", "Au", "Au", "Au", "Au", "Au", "Au", "Au", "Au", "Au", "Au", "Au", "Au", "Au", "Au", "Au", "Au", "Au", "Au", "Au", "Au", "Au", "Au", "Au", "Au", "Au", "Au", "Au", "Au", "Au", "Au", "Au", "Au", "Au", "Au", "Au", "Au", "Au", "Au", "Au", "Au", "Au", "Au", "Au", "Au", "Au", "Au", "Au", "Au", "Au"], "positions_angstrom": [[0.824, 3.875, 5.501], [0.824, 9.26, 5.501], [6.209, 3.875, 5.501], [6.209, 9.26, 5.501], [4.562, 1.513, 5.5], [4.562, 6.898, 5.5], [9.947, 1.513, 5.5], [9.947, 6.898, 5.5], [2.694, 5.385, 6.461], [2.694, 0.0, 6.461], [8.079, 5.385, 6.461], [8.079, 0.0, 6.461], [0.002, 2.693, 6.497], [0.002, 8.078, 6.497], [5.386, 2.693, 6.497], [5.386, 8.078, 6.497], [4.092, 3.539, 7.417], [4.092, 8.924, 7.417], [9.476, 3.539, 7.417], [9.476, 8.924, 7.417], [1.297, 1.846, 7.415], [1.297, 7.231, 7.415], [6.682, 1.846, 7.415], [6.682, 7.231, 7.415], [4.119, 0.786, 8.418], [4.119, 6.171, 8.418], [9.503, 0.786, 8.418], [9.503, 6.171, 8.418], [1.269, 4.599, 8.419], [1.269, 9.984, 8.419], [6.654, 4.599, 8.419], [6.654, 9.984, 8.419], [2.693, 2.692, 9.389], [2.693, 8.077, 9.389], [8.078, 2.692, 9.389], [8.078, 8.077, 9.389], [0.001, 10.769, 9.388], [0.001, 5.384, 9.388], [5.386, 10.769, 9.388], [5.386, 5.384, 9.388], [4.629, 4.112, 10.367], [4.629, 9.497, 10.367], [10.014, 4.112, 10.367], [10.014, 9.497, 10.367], [0.756, 1.272, 10.367], [0.756, 6.657, 10.367], [6.14, 1.272, 10.367], [6.14, 6.657, 10.367], [3.459, 1.256, 11.444], [3.453, 6.658, 11.459], [8.831, 1.25, 11.438], [8.827, 6.65, 11.446], [1.943, 4.136, 11.44], [1.942, 9.509, 11.436], [7.319, 4.127, 11.451], [7.318, 9.498, 11.452], [0.0, 2.695, 12.352], [0.002, 8.075, 12.36], [5.387, 2.692, 12.378], [5.389, 8.076, 12.387], [2.7, 10.765, 12.424], [2.699, 5.389, 12.434], [8.075, 10.764, 12.428], [8.075, 5.389, 12.432], [1.435, 0.798, 13.388], [1.447, 6.192, 13.419], [6.804, 0.776, 13.4], [6.816, 6.177, 13.422], [3.973, 4.609, 13.404], [3.958, 9.97, 13.413], [9.343, 4.595, 13.398], [9.33, 9.959, 13.409], [1.394, 3.526, 14.35], [1.394, 8.919, 14.366], [6.766, 3.502, 14.425], [6.786, 8.887, 14.46], [4.004, 1.872, 14.407], [4.003, 7.275, 14.469], [9.379, 1.86, 14.348], [9.391, 7.242, 14.389], [-0.0, 0.022, 15.346], [0.013, 5.365, 15.368], [5.376, 0.002, 15.406], [5.4, 5.38, 15.41], [2.684, 2.705, 15.278], [2.673, 8.114, 15.311], [8.089, 2.666, 15.29], [8.115, 8.067, 15.321], [1.866, 1.513, 16.285], [1.831, 6.945, 16.343], [7.342, 1.422, 16.291], [7.366, 6.84, 16.359], [3.44, 3.93, 16.296], [3.41, 9.355, 16.339], [8.906, 3.852, 16.305], [8.955, 9.245, 16.343], [19.598, 2.375, 18.784], [12.925, 3.298, 18.779], [10.473, 4.866, 18.757], [17.056, 4.042, 18.738], [14.703, 5.761, 18.747], [12.045, 7.32, 18.686], [9.679, 9.076, 18.676], [18.771, 6.435, 18.681], [16.243, 8.226, 18.717], [13.778, 9.981, 18.67], [11.261, 0.76, 18.737], [17.806, 10.677, 18.727], [15.438, 1.628, 18.73], [9.197, 0.304, 20.68], [13.356, 1.159, 20.676], [10.882, 2.818, 20.713], [17.508, 1.993, 20.7], [15.003, 3.665, 20.71], [12.543, 5.353, 20.696], [10.014, 6.995, 20.652], [19.148, 4.488, 20.693], [16.699, 6.17, 20.696], [14.152, 7.827, 20.643], [11.713, 9.424, 20.633], [18.344, 8.612, 20.632], [15.816, 10.275, 20.696], [19.568, 2.419, 22.687], [12.941, 3.247, 22.687], [10.456, 4.904, 22.687], [17.083, 4.076, 22.687], [14.598, 5.732, 22.687], [12.113, 7.389, 22.687], [9.627, 9.046, 22.687], [18.74, 6.561, 22.687], [16.255, 8.218, 22.687], [13.769, 9.874, 22.687], [11.284, 0.762, 22.687], [17.912, 10.703, 22.687], [15.426, 1.59, 22.687], [9.213, 0.348, 24.737], [13.355, 1.176, 24.737], [10.87, 2.833, 24.737], [17.497, 2.005, 24.737], [15.012, 3.661, 24.737], [12.527, 5.318, 24.737], [10.042, 6.975, 24.737], [19.154, 4.49, 24.737], [16.669, 6.147, 24.737], [14.184, 7.803, 24.737], [11.698, 9.46, 24.737], [18.326, 8.632, 24.737], [15.84, 10.289, 24.737]]}, "structure_relaxed_by_DFT": {"cell_angstrom": [[10.769, 0.0, 0.0], [0.0, 10.769, 0.0], [0.0, 0.0, 30.237]], "elements": ["O", "O", "O", "O", "O", "O", "O", "O", "Sr", "Sr", "Sr", "Sr", "Mo", "Mo", "Mo", "Mo", "O", "O", "O", "O", "O", "O", "O", "O", "O", "O", "O", "O", "O", "O", "O", "O", "Sr", "Sr", "Sr", "Sr", "Mo", "Mo", "Mo", "Mo", "O", "O", "O", "O", "O", "O", "O", "O", "O", "O", "O", "O", "O", "O", "O", "O", "Sr", "Sr", "Sr", "Sr", "Mo", "Mo", "Mo", "Mo", "O", "O", "O", "O", "O", "O", "O", "O", "O", "O", "O", "O", "O", "O", "O", "O", "Sr", "Sr", "Sr", "Sr", "Mo", "Mo", "Mo", "Mo", "O", "O", "O", "O", "O", "O", "O", "O", "Au", "Au", "Au", "Au", "Au", "Au", "Au", "Au", "Au", "Au", "Au", "Au", "Au", "Au", "Au", "Au", "Au", "Au", "Au", "Au", "Au", "Au", "Au", "Au", "Au", "Au", "Au", "Au", "Au", "Au", "Au", "Au", "Au", "Au", "Au", "Au", "Au", "Au", "Au", "Au", "Au", "Au", "Au", "Au", "Au", "Au", "Au", "Au", "Au", "Au", "Au", "Au"], "positions_angstrom": [[0.824, 3.875, 5.501], [0.824, 9.26, 5.501], [6.209, 3.875, 5.501], [6.209, 9.26, 5.501], [4.562, 1.513, 5.5], [4.562, 6.898, 5.5], [9.947, 1.513, 5.5], [9.947, 6.898, 5.5], [2.694, 5.385, 6.461], [2.694, 0.0, 6.461], [8.079, 5.385, 6.461], [8.079, 0.0, 6.461], [0.002, 2.693, 6.497], [0.002, 8.078, 6.497], [5.386, 2.693, 6.497], [5.386, 8.078, 6.497], [4.092, 3.539, 7.417], [4.092, 8.924, 7.417], [9.476, 3.539, 7.417], [9.476, 8.924, 7.417], [1.297, 1.846, 7.415], [1.297, 7.231, 7.415], [6.682, 1.846, 7.415], [6.682, 7.231, 7.415], [4.119, 0.786, 8.418], [4.119, 6.171, 8.418], [9.503, 0.786, 8.418], [9.503, 6.171, 8.418], [1.269, 4.599, 8.419], [1.269, 9.984, 8.419], [6.654, 4.599, 8.419], [6.654, 9.984, 8.419], [2.693, 2.692, 9.389], [2.693, 8.077, 9.389], [8.078, 2.692, 9.389], [8.078, 8.077, 9.389], [0.001, 10.769, 9.388], [0.001, 5.384, 9.388], [5.386, 10.769, 9.388], [5.386, 5.384, 9.388], [4.629, 4.112, 10.367], [4.629, 9.497, 10.367], [10.014, 4.112, 10.367], [10.014, 9.497, 10.367], [0.756, 1.272, 10.367], [0.756, 6.657, 10.367], [6.14, 1.272, 10.367], [6.14, 6.657, 10.367], [3.455, 1.242, 11.415], [3.451, 6.641, 11.431], [8.834, 1.242, 11.413], [8.83, 6.639, 11.424], [1.937, 4.138, 11.421], [1.936, 9.515, 11.416], [7.316, 4.138, 11.423], [7.316, 9.512, 11.424], [-0.002, 2.693, 12.359], [0.0, 8.074, 12.368], [5.383, 2.693, 12.369], [5.386, 8.074, 12.384], [2.695, 10.764, 12.415], [2.694, 5.386, 12.424], [8.075, 10.766, 12.417], [8.074, 5.388, 12.423], [1.428, 0.8, 13.37], [1.442, 6.196, 13.4], [6.805, 0.789, 13.38], [6.82, 6.189, 13.404], [3.962, 4.596, 13.39], [3.948, 9.958, 13.394], [9.34, 4.586, 13.381], [9.325, 9.951, 13.391], [1.385, 3.536, 14.317], [1.386, 8.926, 14.333], [6.762, 3.526, 14.342], [6.77, 8.91, 14.384], [3.997, 1.848, 14.327], [4.006, 7.247, 14.391], [9.373, 1.838, 14.301], [9.388, 7.23, 14.347], [-0.007, 0.014, 15.36], [0.003, 5.366, 15.376], [5.372, 0.008, 15.4], [5.393, 5.372, 15.415], [2.685, 2.687, 15.219], [2.682, 8.096, 15.248], [8.072, 2.669, 15.219], [8.094, 8.074, 15.252], [1.89, 1.49, 16.224], [1.867, 6.923, 16.282], [7.3, 1.46, 16.231], [7.328, 6.875, 16.298], [3.462, 3.879, 16.249], [3.442, 9.307, 16.281], [8.872, 3.848, 16.241], [8.908, 9.256, 16.276], [19.615, 2.373, 18.739], [12.899, 3.308, 18.738], [10.496, 4.886, 18.714], [17.053, 4.044, 18.689], [14.712, 5.772, 18.695], [12.039, 7.361, 18.672], [9.7, 9.077, 18.654], [18.793, 6.422, 18.662], [16.25, 8.221, 18.673], [13.746, 9.988, 18.654], [11.236, 0.768, 18.69], [17.8, 10.658, 18.679], [15.431, 1.604, 18.679], [9.175, 0.306, 20.605], [13.351, 1.184, 20.6], [10.879, 2.824, 20.643], [17.506, 1.997, 20.606], [15.003, 3.653, 20.616], [12.564, 5.357, 20.619], [10.01, 6.987, 20.595], [19.148, 4.465, 20.616], [16.701, 6.166, 20.619], [14.156, 7.825, 20.562], [11.722, 9.447, 20.585], [18.35, 8.605, 20.551], [15.816, 10.27, 20.621], [19.567, 2.414, 22.546], [12.94, 3.243, 22.546], [10.455, 4.9, 22.546], [17.082, 4.071, 22.546], [14.597, 5.728, 22.546], [12.112, 7.385, 22.546], [9.626, 9.042, 22.546], [18.739, 6.556, 22.546], [16.254, 8.213, 22.546], [13.768, 9.87, 22.546], [11.283, 0.758, 22.546], [17.911, 10.698, 22.546], [15.425, 1.586, 22.546], [9.212, 0.343, 24.596], [13.354, 1.172, 24.596], [10.869, 2.828, 24.596], [17.496, 2.0, 24.596], [15.011, 3.657, 24.596], [12.526, 5.314, 24.596], [10.041, 6.97, 24.596], [19.153, 4.485, 24.596], [16.668, 6.142, 24.596], [14.183, 7.799, 24.596], [11.698, 9.456, 24.596], [18.325, 8.627, 24.596], [15.84, 10.284, 24.596]]}, "run_times": ["search of a film's placings with PET-MAD (148 atoms): 123 s on 16 vCPUs (AMD EPYC).", "r²SCAN+rVV10 relaxation of a slab, 5 runs (52 to 148 atoms): 68 to 579 s each on 16 vCPUs (AMD EPYC, Intel Xeon).", "r²SCAN+rVV10 levels of a slab (148 atoms): 174 s on 16 vCPUs (AMD EPYC)."]}